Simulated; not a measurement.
{"formula": "Pb5S2I6", "space_group": "C2/m", "property": "relaxed structure and ground state", "method": {"name": "PBEsol", "program": "VASP 6.6.1", "in_general": "The crystal is relaxed with density functional theory in VASP, a plane-wave PAW code, using PBEsol, a GGA functional, with spin. DFT starts from a learned potential's guess (PET-MAD or PET-OMat) where that lies near the starting structure, and from the starting structure too where the guess goes far. A few collinear magnetic orders are tried wherever a moment survives, and the relaxation keeps the starting symmetry unless such an order lowers it. All this is at 0 K, for perfectly ordered crystals, without zero-point energy, spin–orbit coupling, a Hubbard U or long-range dispersion forces. VASP gives the energies, forces and stresses, and our own optimiser moves the atoms and the cell, with the stress corrected for the finite cutoff.", "caveats": ["Spin–orbit coupling, which is left out, may narrow this gap. In our tests on 186 insulators with lead, pooled over methods from PBE and r²SCAN to hybrids and G₀W₀, it took 0.3 eV off the gap in the median, and up to 1.4."]}, "values": {"volume_Å3_per_atom": 35.03, "density_g_per_cm3": 6.79, "formation_energy_eV_per_atom": -0.575, "band_gap_eV": 1.68, "least_direct_gap_eV": 1.68, "magnetic_order": "none"}, "structure": {"cell": {"a": 14.331, "b": 4.406, "c": 14.571, "beta": 98.19}, "sites": [["Pb", "2a", 0, 0, 0], ["Pb", "4i", 0.1263, 0, 0.4634], ["Pb", "4i", 0.213, 0, 0.7605], ["S", "4i", 0.2807, 0, 0.5958], ["I", "4i", 0.1226, 0, 0.2026], ["I", "4i", 0.3646, 0, 0.0678], ["I", "4i", 0.4274, 0, 0.3586]], "relaxed_in": "PBEsol", "starting_structure": "a measured one from the Crystallography Open Database", "before_relaxation": {"space_group": "C2/m", "cell": {"a": 14.338, "b": 4.437, "c": 14.552, "beta": 98.04}, "sites": [["Pb", "2a", 0, 0, 0], ["Pb", "4i", 0.1266, 0, 0.4633], ["Pb", "4i", 0.2164, 0, 0.7606], ["S", "4i", 0.2803, 0, 0.5943], ["I", "4i", 0.1185, 0, 0.2043], ["I", "4i", 0.3637, 0, 0.064], ["I", "4i", 0.4266, 0, 0.3565]]}}, "measured": ["Measured at an unlisted temperature: a = 14.338 Å, b = 4.437 Å, c = 14.552 Å and β = 98.04° (Zeitschrift für Naturforschung B 25, 223, 1970; COD 7222854). The relaxed volume is 0.7% smaller. In the measured cell, the relaxed fractional coordinates put every atom within 0.07 Å of its measured place."], "notes_on_the_results": {"notes": ["Relaxed Pb₅S₂I₆: space group C2/m, 13 atoms in the primitive cell, 35.03 Å³ per atom, 6.79 g/cm³", "Neighbours: Pb1 has 6 I (4 at 3.18 and 2 at 3.21 Å) [PbI₆ octahedron]. Pb2 has 3 S (1 at 2.72 and 2 at 2.78 Å) and 5 I (2 at 3.57, 2 at 3.75 and 1 at 3.79 Å). Pb3 has 1 S at 2.71 Å and 6 I (2 at 3.21, 2 at 3.30 and 2 at 3.63 Å). S has 4 Pb (1 at 2.71, 1 at 2.72 and 2 at 2.78 Å). I1 has 4 Pb (3 at 3.21 and 1 at 3.79 Å). I2 has 4 Pb (2 at 3.18 and 2 at 3.63 Å, the nearest two 88° apart). I3 has 6 Pb (2 at 3.30, 2 at 3.57 and 2 at 3.75 Å). The shortest Pb–Pb distance is 3.92 Å.", "The strongest bonds, judged by their lengths, form a three-dimensional network, which would be layers without the Pb–I bonds of 3.63 Å or more.", "Formation energy: −0.575 eV per atom, from fcc Pb (space group Fm-3m), orthorhombic S₈ (space group Fddd) and solid I₂ (space group Cmce).", "Magnetism: no moments survive from a start with parallel spins.", "Band gap (PBEsol): 1.68 eV, direct, at the zone-boundary point k = (1, 0, 0). Spin–orbit coupling, which is left out, may narrow this gap. In our tests on 186 insulators with lead, pooled over methods from PBE and r²SCAN to hybrids and G₀W₀, it took 0.3 eV off the gap in the median, and up to 1.4. Here k is in the reciprocal axes of the conventional cell."]}, "run_times": {"this_calculation": ["VASP, PBEsol single point (13 atoms, 15 k-points, spin-polarised, light settings): 1.8 min on 16 vCPUs (AMD EPYC).", "The learned potential PET-OMat, finite-difference Hessian to precondition DFT's relaxation, 2 runs (13 atoms): 9 to 10 s each on 4 vCPUs (AMD EPYC).", "VASP, PBEsol relaxation, 2 runs (13 atoms): 4.6 min (15 k-points, 6 steps) and 5.7 min (48 k-points, 3 steps) on 16 vCPUs (AMD EPYC).", "VASP, PBEsol single point with band energies (13 atoms, 24 k-points, bands at 81 k-points): 3.7 min on 16 vCPUs (AMD EPYC).", "Together these used 4.2 vCPU-hours."]}}